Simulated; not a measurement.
{"formula": "HfVF6", "space_group": "C2/m", "property": "band gap and magnetic moments under pressure", "method": {"name": "r²SCAN+U (U = 1 eV on V), from cells of slightly less and more volume with the shape and atoms relaxed, at 0 K", "program": "dft", "known_error": "In our tests of r²SCAN on nine mostly stiff crystals without moments, the gap's dE/d ln V was on average 1.0 eV from the measured one and its dE/dP 7 meV per GPa, though a soft crystal's error per GPa can be many times that, and those tests say nothing of a magnet's slopes."}, "notes": ["The slopes leave out spin–orbit coupling, which can change them.", "The remaining notes are on the crystal's structure and ground state.", "In our tests on five chlorides and bromides, the gap in r²SCAN with a U was up to 1.5 eV too narrow. We have tested no fluoride, whose gap may be several eV too narrow.", "r²SCAN+U can choose the wrong magnetic order, or give one to a crystal that really has none."], "caution": "Some of these results are doubtful; see the notes after them.", "values": {"gap_slope_with_pressure_meV_per_GPa": null, "gap_slope_with_log_volume_eV": null, "least_direct_gap_slope_with_log_volume_eV": null, "log_moment_slope_with_log_volume": null, "hydrostatic_bulk_modulus_GPa": null}, "structure": {"cell": {"a": 9.853, "b": 5.761, "c": 5.687, "beta": 125.25}, "sites": [["Hf", "2a", 0, 0, 0], ["V", "2d", 0, 0.5, 0.5], ["F", "4i", 0.2454, 0, 0.1891], ["F", "8j", 0.0281, 0.2454, 0.2737]], "relaxed_in": "r²SCAN+U (U = 1 eV on V)", "starting_structure": "a calculated one from the Alexandria database"}, "ground_state": {"method": "r²SCAN+U", "program": "dft", "energy_above_hull_meV_per_atom": 0, "band_gap_eV": 3.12, "band_gap_with_spin_orbit_eV": 3.09, "magnetic_order": "antiferromagnetic"}, "notes_on_the_results": {"notes": ["Under pressure the cell has a strain that costs next to nothing, so no slope is given.", "Its elastic constants didn't settle whether the structure is mechanically stable, and these results are for it with its symmetry kept."]}, "run_times": {"this_property": ["r²SCAN+U relaxation in a fixed cell, 7 runs (16 atoms, 150 k-points, spin-polarised): from 31 s (3 steps) to 2.2 min (6 steps) on 16 vCPUs (Intel Xeon), summing to 9.6 min."]}}